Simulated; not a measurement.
{"formula": "CsTl2ZnCl5", "space_group": "I4/mcm", "property": "electric field gradients and quadrupole couplings", "method": {"name": "r²SCAN+rVV10", "program": "dft", "known_error": "In our tests on 74 crystals, 83 quadrupole couplings of various elements lay typically 10% from the measured ones, and within 25% four times in five, though small ones can be far off."}, "notes": ["The gradients are for atoms at rest. Vzz is the tensor's principal value of largest size. A coupling is the size of eQVzz/h, for the isotope's tabulated quadrupole moment Q (Stone, IAEA, INDC(NDS)-0833, 2021). A site's number counts its element's sites in the structure's order.", "Spin–orbit coupling is left out, which can move the gradients at and beside Tl. In our tests it moved some heavy elements' by next to nothing, and Bi's in Bi₂Se₃ by over half.", "We haven't compared a gradient at Tl with measurement, so the known error doesn't cover it.", "The remaining notes are on the crystal's structure and ground state.", "Without spin–orbit coupling, the gap in r²SCAN+rVV10 of a halide of Tl or Pb is typically about 10% too narrow.", "With spin–orbit coupling a gap in r²SCAN+rVV10 is usually too narrow, so it needn't be nearer the real one than the gap without."], "values": {"sites": {"Cs": {"Vzz_1e21_V_per_m2": -2.1, "asymmetry": 0.0, "isotope": "133Cs", "quadrupole_coupling_size_MHz": 0.174, "highest_NQR_line_MHz": 0.037}, "Tl": {"Vzz_1e21_V_per_m2": -8.55, "asymmetry": 0.35}, "Zn": {"Vzz_1e21_V_per_m2": -1.52, "asymmetry": 0.0, "isotope": "67Zn", "quadrupole_coupling_size_MHz": 4.5, "highest_NQR_line_MHz": 1.35}, "Cl1": {"Vzz_1e21_V_per_m2": -3.41, "asymmetry": 0.0, "Vzz_axis": "along c (towards a neighbouring Cs)", "isotope": "35Cl", "quadrupole_coupling_size_MHz": 6.73, "highest_NQR_line_MHz": 3.37}, "Cl2": {"Vzz_1e21_V_per_m2": 10.8, "asymmetry": 0.02, "Vzz_axis": "towards a neighbouring Zn", "isotope": "35Cl", "quadrupole_coupling_size_MHz": 21.4, "highest_NQR_line_MHz": 10.7}}}, "structure": {"cell": {"a": 8.528, "c": 14.292}, "sites": [["Cs", "4a", 0, 0, 0.25], ["Tl", "8h", 0.1614, 0.6614, 0], ["Zn", "4b", 0, 0.5, 0.25], ["Cl", "4c", 0, 0, 0], ["Cl", "16l", 0.1471, 0.6471, 0.3483]], "relaxed_in": "r²SCAN+rVV10", "starting_structure": "a calculated one from the Alexandria database"}, "ground_state": {"method": "r²SCAN+rVV10", "program": "dft", "energy_above_hull_meV_per_atom": 0, "magnetic_order": "none"}, "notes_on_the_results": {"notes": ["By Löwdin's projections, Cl1's p orbital along the axis of Vzz holds 1.86 electrons, and the two across it 1.81 each on average; Cl2's p orbital along the axis of Vzz holds 1.77 electrons, and the two across it 1.88 each on average. These counts move charge from anions to cations, so they compare only between sites with like neighbours, and to about 0.03 electron. In our tests an imbalance of under 0.2 electron followed the gradient poorly."]}, "run_times": {"this_property": ["r²SCAN+rVV10 single point with electric field gradients (18 atoms, 75 k-points): 46 s on 4 vCPUs (Intel Xeon).", "r²SCAN+rVV10 single point (18 atoms, 75 k-points): 53 s on 4 vCPUs (Intel Xeon).", "Together these used 6.6 vCPU-minutes."]}}